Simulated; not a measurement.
{"formula": "MoFe5Pt6", "space_group": "Immm", "property": "relaxed structure and formation energy", "method": {"name": "r²SCAN", "program": "our DFT code", "known_error": "On magnetic metals in our tests, it missed measured formation enthalpies by 0.08 eV per atom and volumes by 2% on average. Its competing phases and elements may have used any of our builds. Put on one zero, their energies agreed within 0.13 meV per atom in nine of ten, but about one magnetic run in fifty ended in another state."}, "notes": ["A learned potential took the relaxation's first steps, and DFT finished it. No distortion of lower symmetry was looked for, except any that an order of spins or orbitals brings, so the crystal may be unstable against one.", "The values with spin–orbit coupling rest on a further run, with no atom moved and the spins started along c. All the others leave it out. In our tests on six compounds, our DFT code and VASP differed by 0.01 eV per atom on average in the coupling's effect on the formation energy.", "The hull is built from a list of measured and predicted phases of these elements, in the same method. Most of those were relaxed by a learned potential and then loosely by DFT, which in a few left the potential's cell as it was.", "In our tests the cohesive energies of 22 transition metals missed by 0.4 eV per atom on average, and a compound carries its elements' errors in proportion.", "The states at the Fermi level are averaged over about 0.1 eV.", "A label such as Fe1 counts that element's sites, in the structure's order.", "The formation energy is relative to bcc Mo, ferromagnetic bcc Fe and fcc Pt.", "Our list of phases has no other structure of this formula, so none was compared.", "r²SCAN puts the magnetic metals Cr, Fe and Co too low in energy beside many of their compounds, so one that has been made can seem unstable, most of all where that element is among its competing phases. In our tests, the formation energies of CoSb, Co₂P, Zr₂Co, HfCo₂, FeGe, FeSi and Cr₃Si lay about 0.1 to 0.2 eV per atom above measured ones, but those of Pt's alloys with Cr or Fe (CrPt₃, FePt, FePt₃ and Fe₃Pt) lay about as far below.", "r²SCAN can give a metal moments that are too large, or that the real one lacks, and can choose the wrong order."], "values": {"formation_energy_eV_per_atom": -0.314, "energy_above_hull_meV_per_atom": 28, "cohesive_energy_eV_per_atom": 5.57, "band_gap_eV": 0.0, "states_at_fermi_level_per_eV_per_atom": 0.55, "unenhanced_sommerfeld_coefficient_mJ_per_K2_per_mol_of_atoms": 1.3, "density_g_per_cm3": 15.15, "volume_Å3_per_atom": 14.12, "magnetic_order": "ferrimagnetic", "kind_of_order_is_decided_in_this_method": true, "net_moment_μB_per_formula_unit": 15.83, "formation_energy_with_spin_orbit_eV_per_atom": -0.303, "band_gap_with_spin_orbit_eV": 0.0, "states_at_fermi_level_with_spin_orbit_per_eV_per_atom": 0.55, "dimensions_of_bonding": 3, "is_polar": false, "nearest_neighbours_Å": {"Fe–Pt": 2.7, "Mo–Pt": 2.71}, "neighbours": {"Mo": "8 Pt (4 at 2.71 and 4 at 2.72 Å) and 4 Fe at 2.72 Å [cuboctahedron]", "Fe1": "8 Pt (4 at 2.70 and 4 at 2.72 Å) and 4 Fe at 2.71 Å [cuboctahedron]", "Fe2": "8 Pt (2 at 2.70, 4 at 2.71 and 2 at 2.72 Å) and 4 Fe (2 at 2.71 and 2 at 2.74 Å) [cuboctahedron]", "Fe3": "8 Pt (4 at 2.70, 2 at 2.71 and 2 at 2.72 Å), 2 Mo at 2.72 Å and 2 Fe at 2.74 Å [cuboctahedron]", "Pt1": "6 Fe (4 at 2.70 and 2 at 2.72 Å), 2 Mo at 2.71 Å and 4 Pt at 2.73 Å [cuboctahedron]", "Pt2": "7 Fe (2 at 2.70, 3 at 2.71 and 2 at 2.72 Å), 4 Pt (2 at 2.71 and 2 at 2.73 Å) and 1 Mo at 2.72 Å [cuboctahedron]"}, "shortest_distances_of_other_pairs_Å": {"Mo–Mo": 3.84}, "lowest_mixture_of_other_formulas": [{"formula": "FePt", "space_group": "P4/mmm", "share_of_atoms": 0.833, "formation_energy_eV_per_atom": -0.341, "structure_is_from": "the Materials Project"}, {"formula": "MoPt", "space_group": "Pmma", "share_of_atoms": 0.167, "formation_energy_eV_per_atom": -0.348, "structure_is_from": "the Materials Project"}], "energy_above_that_mixture_meV_per_atom": 28}, "structure": {"cell": {"a": 3.84, "b": 7.624, "c": 11.577}, "sites": [["Mo", "2a", 0, 0, 0], ["Fe", "2d", 0.5, 0, 0.5], ["Fe", "4i", 0, 0, 0.3351], ["Fe", "4j", 0.5, 0, 0.1668], ["Pt", "4h", 0, 0.2496, 0.5], ["Pt", "8l", 0, 0.2495, 0.1674]], "relaxed_in": "r²SCAN", "before_relaxation": {"source": "a calculated one from the Alexandria database", "space_group": "Immm", "cell": {"a": 3.842, "b": 7.676, "c": 11.594}, "sites": [["Mo", "2a", 0, 0, 0], ["Fe", "2d", 0.5, 0, 0.5], ["Fe", "4i", 0, 0, 0.3334], ["Fe", "4j", 0.5, 0, 0.1649], ["Pt", "4h", 0, 0.2478, 0.5], ["Pt", "8l", 0, 0.2509, 0.1674]]}}, "run_times": {"relaxation_and_ground_state": ["The learned potential PET-OMat, first guess at the structure, which DFT may not use (12 atoms): 12 s on 4 vCPUs (AMD EPYC).", "Our DFT code, r²SCAN single point, 2 runs (12 atoms, spin-polarised): 36 s (48 k-points) and 46 s (189 k-points, light settings) on 4 vCPUs (AMD EPYC).", "Our DFT code, r²SCAN single point (24 atoms, 144 k-points, spin-polarised, light settings): 1.8 min on 16 vCPUs (AMD EPYC).", "Our DFT code, r²SCAN relaxation, 5 runs (spin-polarised): from 26 s (12 atoms, 288 k-points, 5 steps) to 69 s (24 atoms, 135 k-points, 5 steps) on 16 vCPUs (AMD EPYC), summing to 3.9 min.", "Our DFT code, r²SCAN single point, 6 runs (12 atoms, 189 k-points, light settings): from 10 s to 31 s (spin-polarised) on 4 vCPUs (AMD EPYC), summing to 1.9 min.", "Our DFT code, r²SCAN single point, 21 runs (spin-polarised): from 11 s (12 atoms, 288 k-points, light settings) to 54 s (24 atoms, 144 k-points, light settings) on 16 vCPUs (AMD EPYC), summing to 11 min.", "Our DFT code, r²SCAN single point with band energies (12 atoms, 540 k-points, bands at 192 k-points, spin-polarised): 35 s on 16 vCPUs (AMD EPYC).", "Our DFT code, r²SCAN single point with density of states (12 atoms, 135 k-points, 1,080-point k-mesh for the density of states, spin-polarised): 22 s on 16 vCPUs (AMD EPYC).", "Our DFT code, r²SCAN+SOC single point with density of states (12 atoms, 135 k-points, 1,080-point k-mesh for the density of states): 57 s on 16 vCPUs (AMD EPYC).", "Together these used 5.2 vCPU-hours."]}}